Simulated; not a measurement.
{"formula": "Fe7C3", "space_group": "Pnma", "property": "dilute substitutional solute", "of": {"solute": "Sb"}, "method": {"name": "r²SCAN supercell, relaxed in a fixed cell and corrected for its strain", "program": "dft", "known_error": "In pure non-magnetic metals, plain r²SCAN missed 22 measured heats of solution by 0.13 eV on average and up to 0.5, 32 changes of volume by 0.6 Å³ and up to 3.8, with transition metals' the worst, and 18 bindings with a vacancy by 0.07 eV and up to 0.2, and all three heats at saturation were 0.3 to 0.7 eV too high; no compound was checked; no magnet was checked in this functional."}, "notes": ["An element's sites are numbered in the order in which the structure lists them.", "The remaining notes are on the crystal's structure and ground state.", "r²SCAN puts the magnetic metals Cr, Fe and Co too low in energy beside many of their compounds, so one that has been made can seem unstable, most of all where that element is among its competing phases.", "r²SCAN can give a metal moments that are too large, or that the real one lacks, and can choose the wrong order."], "structure": {"cell": {"a": 4.502, "b": 6.856, "c": 11.815}, "sites": [["Fe", "4c", 0.0767, 0.25, 0.1271], ["Fe", "4c", 0.2521, 0.25, 0.9164], ["Fe", "4c", 0.2543, 0.25, 0.7042], ["Fe", "8d", 0.0727, 0.066, 0.3109], ["Fe", "8d", 0.25, 0.5657, 0.0208], ["C", "4c", 0.472, 0.25, 0.0633], ["C", "8d", 0.0305, 0.0274, 0.8447]], "relaxed_in": "r²SCAN", "starting_structure": "a calculated one from the Materials Project"}, "values": {"replaces": "C", "site": ["C", "4c", 0.472, 0.25, 0.0633], "heat_of_solution_from_its_element_eV": 3.24, "chemical_potential_of_the_replaced_atom_for_that_heat_from_its_element_eV": 0.0, "heat_of_solution_at_saturation_eV": 3.24, "change_of_volume_Å3_per_solute_atom": 22.8}, "ground_state": {"method": "r²SCAN", "program": "dft", "energy_above_hull_meV_per_atom": 189, "magnetic_order": "ferromagnetic"}, "notes_on_the_results": {"notes": ["One atom of Sb took the place of one of C or Fe in a ferromagnetic supercell of 80 atoms that repeats every 8.2 Å, and the atoms were relaxed in the fixed cell. Each of seven unlike sites was calculated.", "Its heat of solution on C1 is 3.24 eV, counted from rhombohedral Sb (space group R-3m). By these energies the host lies above a mixture of other phases, and so can't grow in equilibrium. The conditions that those would set stand in for its growth, with a chemical potential, counted from the element at 0 K, of 0.00 eV for C. The heat would be 3.54 eV on C2, 3.77 eV on Fe4, 3.97 eV on Fe3, 3.99 eV on Fe5, 4.04 eV on Fe1 and 4.12 eV on Fe2. None of the compounds of Sb that were calculated would form first in that growth, so the heat at saturation is the same. The higher the heat at saturation, the less dissolves. The host lies 189 meV per atom above its competing phases of other formulas, and is taken as level with them for the chemical potentials, which is a convention: setting them by the host and some of those phases could move a heat by many times that much.", "With the Sb on C1, relaxing moves the nearest atoms: 6 Fe by 0.08 to 0.92 Å outwards. The Sb ends 0.55 Å off the site, and as nearest neighbours has 8 Fe at 2.33 to 2.56 Å. By the cell's stress and the host's bulk modulus, each atom of Sb would swell the crystal by 22.8 Å³, or 250% of a mean atom's volume. For the fixed cell's strain, 0.37 eV has been taken off its energy there. For a large misfit, larger cells changed the heats by up to 0.2 eV in our three tests, and may change them by more. The Sb has next to no moment. It changes the crystal's net moment by −1.60 μB.", "On C2 the Sb would change the volume by +21.9 Å³, ends 0.56 Å off the site, and has 8 Fe at 2.32 to 2.60 Å. On Fe4 it would change the volume by +11.9 Å³, and has 4 C at 2.51 to 2.94 Å and 11 Fe at 2.54 to 2.96 Å. On Fe3 it would change the volume by +9.5 Å³, and has 4 C at 2.49 to 2.68 Å and 11 Fe at 2.54 to 2.71 Å. On Fe5 it would change the volume by +10.2 Å³, and has 4 C at 2.48 to 2.70 Å and 11 Fe at 2.53 to 2.72 Å.", "No site between the atoms was calculated. Each cell was relaxed again after the Sb had been pushed 0.3 Å off its place, so that no symmetry could hold it. That gained no more than 0.02 eV. A lower form may still have been missed. Zero-point motion and the entropy of vibrations are left out."]}, "run_times": {"this_property": ["Choice of a supercell: 1 s on 16 vCPUs (AMD EPYC).", "r²SCAN single point, 7 runs (spin-polarised): from 1.8 min (40 atoms, 490 k-points) to 28 min (80 atoms, 245 k-points) on 16 vCPUs, summing to 84 min.", "r²SCAN single point, 3 runs (80 atoms, 245 k-points, spin-polarised): 14 to 23 min each on 32 vCPUs (Intel Xeon), summing to 55 min.", "r²SCAN relaxation in a fixed cell, 21 runs (80 atoms, 24 k-points, spin-polarised): from 98 s (5 steps) to 10 min (10 steps) on 16 vCPUs, summing to 1.8 h.", "Together these used 81 vCPU-hours.", "Its runs, timed or not, include those on the perfect crystal, but not any shared ones behind its elements' energies and its competing phases."]}}